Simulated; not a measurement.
{"formula": "C2H12N6O8S2Zn", "space_group": "I-42d", "property": "band gap", "method": {"name": "HSE06, without phonons or spin–orbit coupling, but for the values that name the coupling", "program": "dft"}, "notes": ["Coordinates of k are in the reciprocal axes of the conventional cell."], "values": {"band_gap_eV": 6.54, "gap_type": "direct", "valence_top_at": "Γ", "conduction_bottom_at": "Γ", "least_direct_gap_eV": 6.54, "band_gap_with_spin_orbit_eV": 6.54}, "structure": {"cell": {"a": 9.433, "c": 14.039}, "sites": [["Zn", "4a", 0, 0, 0], ["C", "8d", 0.4871, 0.25, 0.125], ["O", "16e", 0.076, 0.6671, 0.1883], ["O", "16e", 0.1101, 0.1525, 0.1808], ["N", "8d", 0.628, 0.25, 0.125], ["N", "16e", 0.0829, 0.1781, 0.6916], ["H", "16e", 0.0285, 0.1356, 0.7467], ["H", "16e", 0.1897, 0.1802, 0.6937], ["H", "16e", 0.1821, 0.696, 0.5748], ["S", "8d", 0.0226, 0.25, 0.125]], "relaxed_in": "r²SCAN+rVV10", "starting_structure": "a calculated one from the Materials Project"}, "ground_state": {"method": "r²SCAN+rVV10", "program": "dft", "energy_above_hull_meV_per_atom": 42, "band_gap_eV": 5.36, "magnetic_order": "none"}, "notes_on_the_results": {"notes": ["The valence bands are as high at a point near k = (0.2, 0, 0.07), to within 0.01 eV.", "Spin–orbit coupling doesn't change the gap in r²SCAN on this structure, and so is taken not to change HSE06's."], "on_the_method": {"known_error": "In our tests on 19 crystals other than halides to which it gave over 6 eV, HSE06 missed the measured gap, mostly an edge of absorption, by 0.65 eV on average, and was usually too narrow."}}, "run_times": {"this_property": ["HSE06 single point with band energies (62 atoms, 2×2×2 k-mesh, bands at 2 k-points): 29 s on 16 vCPUs (AMD EPYC).", "r²SCAN single point (62 atoms, 16 k-points): 25 s on 4 vCPUs (AMD EPYC).", "r²SCAN single point (62 atoms, 75 k-points): 18 s on 16 vCPUs (AMD EPYC).", "r²SCAN single point with band energies, 2 runs (62 atoms, 16 k-points): 16 s (bands at 14 k-points) and 31 s (bands at 37 k-points) on 16 vCPUs (AMD EPYC).", "r²SCAN+SOC single point with band energies (62 atoms, 16 k-points, with a search for the band edges over many further k-points): 2.2 min on 16 vCPUs (AMD EPYC).", "Together these used 62 vCPU-minutes.", "Of these, the runs added for a study of the band edges with spin–orbit coupling (methods run: r²SCAN, r²SCAN+SOC) used 54 vCPU-minutes.", "A calculation may also rest on runs that weren't added for it."]}}